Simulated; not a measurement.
{"formula": "FePt3Cu", "space_group": "C2/c", "property": "relaxed structure and formation energy", "method": {"name": "r²SCAN", "program": "our DFT code", "known_error": "On magnetic metals in our tests, it missed measured formation enthalpies by 0.08 eV per atom and volumes by 2% on average. Its competing phases and elements may have used any of our builds. Put on one zero, their energies agreed within 0.13 meV per atom in nine of ten, but about one magnetic run in fifty ended in another state."}, "notes": ["A learned potential took the relaxation's first steps, and DFT finished it. No distortion of lower symmetry was looked for, except any that an order of spins or orbitals brings, so the crystal may be unstable against one.", "The values with spin–orbit coupling rest on a further run, with no atom moved and the spins started along c. All the others leave it out. In our tests on six compounds, our DFT code and VASP differed by 0.01 eV per atom on average in the coupling's effect on the formation energy.", "The hull is built from a list of measured and predicted phases of these elements, in the same method. Most of those were relaxed by a learned potential and then loosely by DFT, which in a few left the potential's cell as it was.", "In our tests the cohesive energies of 22 transition metals missed by 0.4 eV per atom on average, and a compound carries its elements' errors in proportion.", "The states at the Fermi level are averaged over about 0.1 eV.", "A label such as Pt1 counts that element's sites, in the structure's order.", "The formation energy is relative to ferromagnetic bcc Fe, fcc Pt and fcc Cu.", "Our list of phases has no other structure of this formula, so none was compared.", "r²SCAN puts the magnetic metals Cr, Fe and Co too low in energy beside many of their compounds, so one that has been made can seem unstable, most of all where that element is among its competing phases. In our tests, the formation energies of CoSb, Co₂P, Zr₂Co, HfCo₂, FeGe, FeSi and Cr₃Si lay about 0.1 to 0.2 eV per atom above measured ones, but those of Pt's alloys with Cr or Fe (CrPt₃, FePt, FePt₃ and Fe₃Pt) lay about as far below.", "r²SCAN can give a metal moments that are too large, or that the real one lacks, and can choose the wrong order."], "structure": {"cell": {"a": 4.574, "b": 14.027, "c": 4.569, "beta": 105.81}, "sites": [["Fe", "4e", 0, 0.1504, 0.25], ["Pt", "4e", 0, 0.5562, 0.25], ["Pt", "4e", 0, 0.7491, 0.25], ["Pt", "4e", 0, 0.9426, 0.25], ["Cu", "4e", 0, 0.3491, 0.25]], "relaxed_in": "r²SCAN", "before_relaxation": {"source": "a calculated one from the Alexandria database", "space_group": "C2/c", "cell": {"a": 4.645, "b": 14.005, "c": 4.63, "beta": 106.57}, "sites": [["Fe", "4e", 0, 0.1493, 0.25], ["Pt", "4e", 0, 0.5561, 0.25], ["Pt", "4e", 0, 0.7497, 0.25], ["Pt", "4e", 0, 0.9443, 0.25], ["Cu", "4e", 0, 0.3487, 0.25]]}}, "values": {"formation_energy_eV_per_atom": -0.235, "energy_above_hull_meV_per_atom": 52, "cohesive_energy_eV_per_atom": 5.36, "band_gap_eV": 0.0, "states_at_fermi_level_per_eV_per_atom": 0.62, "unenhanced_sommerfeld_coefficient_mJ_per_K2_per_mol_of_atoms": 1.47, "density_g_per_cm3": 16.59, "volume_Å3_per_atom": 14.1, "magnetic_order": "ferromagnetic", "kind_of_order_is_decided_in_this_method": true, "net_moment_μB_per_formula_unit": 4.08, "formation_energy_with_spin_orbit_eV_per_atom": -0.218, "band_gap_with_spin_orbit_eV": 0.0, "states_at_fermi_level_with_spin_orbit_per_eV_per_atom": 0.63, "dimensions_of_bonding": 3, "is_polar": false, "nearest_neighbours_Å": {"Fe–Pt": 2.63, "Pt–Cu": 2.64}, "neighbours": {"Fe": "9 Pt at 2.63 to 2.91 Å and 3 Cu (2 at 2.76 and 1 at 2.79 Å) [cuboctahedron]", "Pt1": "2 Fe at 2.64 Å, 3 Cu (2 at 2.64 and 1 at 2.91 Å) and 7 Pt at 2.71 to 2.79 Å [cuboctahedron]", "Pt2": "4 Cu (2 at 2.67 and 2 at 2.68 Å), 4 Fe (2 at 2.67 and 2 at 2.68 Å) and 4 Pt (2 at 2.71 and 2 at 2.76 Å) [cuboctahedron]", "Pt3": "3 Fe (2 at 2.63 and 1 at 2.91 Å), 2 Cu at 2.64 Å and 7 Pt at 2.71 to 2.80 Å [cuboctahedron]", "Cu": "9 Pt at 2.64 to 2.91 Å and 3 Fe (2 at 2.76 and 1 at 2.79 Å) [cuboctahedron]"}, "shortest_distances_of_other_pairs_Å": {"Cu–Cu": 3.91, "Fe–Fe": 3.93}, "lowest_mixture_of_other_formulas": [{"formula": "FePt3", "space_group": "Pm-3m", "share_of_atoms": 0.4, "formation_energy_eV_per_atom": -0.297, "structure_is_from": "the Materials Project"}, {"formula": "FePt2Cu", "space_group": "I4/mmm", "share_of_atoms": 0.4, "formation_energy_eV_per_atom": -0.327, "structure_is_from": "OQMD"}, {"formula": "PtCu", "space_group": "R-3m", "share_of_atoms": 0.2, "formation_energy_eV_per_atom": -0.184, "structure_is_from": "the Materials Project"}], "energy_above_that_mixture_meV_per_atom": 52}, "run_times": {"relaxation_and_ground_state": ["The learned potential PET-OMat, first guess at the structure, which DFT may not use (10 atoms): 9 s on 4 vCPUs (AMD EPYC).", "Our DFT code, r²SCAN single point, 2 runs (10 atoms): 12 s (60 k-points, spin-polarised) and 18 s (336 k-points, light settings) on 4 vCPUs (AMD EPYC).", "Our DFT code, r²SCAN single point, 17 runs (spin-polarised): from 9 s (10 atoms, 384 k-points, light settings) to 4.2 min (40 atoms, 96 k-points, light settings) on 16 vCPUs, summing to 12 min.", "Our DFT code, r²SCAN relaxation, 5 runs (spin-polarised): from 34 s (10 atoms, 675 k-points, 4 steps) to 92 s (10 atoms, 756 k-points, 4 steps) on 16 vCPUs, summing to 4.8 min.", "Our DFT code, r²SCAN single point with band energies, 2 runs (10 atoms, 756 k-points, spin-polarised): 41 s (bands at 240 k-points) and 92 s (bands at 241 k-points) on 16 vCPUs.", "Our DFT code, r²SCAN single point with density of states (10 atoms, 160 k-points, 1,280-point k-mesh for the density of states, spin-polarised): 17 s on 16 vCPUs (AMD EPYC).", "Our DFT code, r²SCAN+SOC single point with density of states (10 atoms, 160 k-points, 1,280-point k-mesh for the density of states): 2.6 min on 16 vCPUs (Intel Xeon).", "Together these used 5.9 vCPU-hours."]}}